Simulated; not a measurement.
{"fragment": "CH2C(O)NC", "formula": "C3H2NO", "face": "Ni(111)", "about": "Part of a network of reactions for the thermal atomic layer deposition of Ni on itself. The slab was cut from the crystal at rev-vdW-DF2's lattice (a = 3.497 Å), and is 6.1 Å thick, with its lowest 50% of atoms held. It's a magnet in rev-vdW-DF2, with up to 0.7 μB on an atom, and the learned potentials that proposed its structures take no spin. In rev-vdW-DF2's tests of this slab with Cl, CO and an adatom, a finer k-mesh than the energies' moved an energy of adsorption by up to 0.01 eV (0.8%), a wider cell (where the site was the same) by 0.007 eV (0.4%), and more held layers by 0.01 eV (0.6%), where the percentages are of those energies' mean size. r²SCAN+rVV10 makes the clean slab a stronger magnet than rev-vdW-DF2 does (0.81 μB an atom against 0.65), and can stand apart on it: counted from CH₄ and H₂, it puts a C atom 0.48 eV higher, against at most 0.13 on the pure metals without spin.", "method": "Plane-wave PAW DFT. rev-vdW-DF2 made the structures and vibrations, from starts that learned potentials proposed, and r²SCAN+rVV10, optB88-vdW and RPBE are single points on those structures. optB88-vdW is close kin to rev-vdW-DF2, so their agreement shows little, and RPBE has no dispersion, so it binds large fragments too weakly. A star marks what is adsorbed. Each fragment is alone in its cell on a clean face, where a film that grows is crowded and rough. Energies are electronic, with no zero-point energy unless they say so. The slab is Ni64, with its lowest 32 atoms held, in a cell of 0.85 nm² by 22.5 Å, with a dipole correction. Its k-mesh is 2×2 shifted for structures and 3×3 shifted for energies, which are extrapolated from a Gaussian smearing of 0.2 eV. Each energy had a search for lower electronic states. rev-vdW-DF2's also tested for a magnet, and the other methods have spin only where it found one. Free molecules and solids were relaxed in rev-vdW-DF2 too, in cells and meshes of their own, and each method has one cutoff for them and the slab. Atoms count as bonded within 1.22 times the sum of their covalent radii plus 0.1 Å, and hollows of different stacking aren't told apart. Wavenumbers are with the slab held still, so by the reduced mass the stretch of a bond to one of its atoms is too low, by up to about half where that atom is much the lighter.", "search": "The learned potential PET-MAD relaxed 112 starts, which were made by docking it at random sites. It then tried 96 changes to the lowest. Another learned potential relaxed 144 more starts. DFT relaxed 5 of the proposed structures.", "known_errors": ["Against 9 binding energies of H, O and small molecules on Ru, Rh and Ir, derived from measurements, the mean absolute error was 0.33 eV (29% of the mean size) in rev-vdW-DF2, 0.49 (43%) in r²SCAN+rVV10, 0.33 (29%) in optB88-vdW and 0.29 (25%) in RPBE. In rev-vdW-DF2, all of them were too strong. RPBE's error is mostly that of NH₃ and two alkanes, which it binds too weakly or not at all. In rev-vdW-DF2, 7 differences between them of over 0.2 eV (0.61 on average) were 25% off, and 100% had the right sign. So rev-vdW-DF2 missed our pass mark (0.2 eV and 25%, with differences under 50% off and 85% right in sign). Trends between faces are barely tested. No measured case had a halogen, a precursor or a large ligand, or was on Mo or a compound.", "A random 75 early fragments were searched again, about three times as hard and from another seed. In rev-vdW-DF2 that found a state over 0.1 eV lower (3% of a mean formation energy) in 6 of them, by at most 0.8 eV. The larger ones among them had had about 50 to 65 starts on PET-MAD, where later ones have 112."], "formation_energy_eV": {"reaction": "3 CH4(g) + NH3(g) + H2O(g) → CH2C(O)NC* + 7.5 H2(g)", "rev-vdW-DF2": 4.67, "r²SCAN+rVV10": 5.08, "optB88-vdW": 4.6, "RPBE": 6.42, "range": "1.82 eV, 35% of their mean size (0.48 eV without RPBE)", "signs": "agree"}, "in_rev-vdW-DF2": {"bonded": "C to 3 Ni; N to 1 Ni; C to 1 Ni (×2); O to 1 Ni", "bonds_to_the_slab_Å": {"C1–Ni(s)": [1.85, 1.88, 1.95], "N2–Ni(s)": [2.1], "C3–Ni(s)": [2.24], "C4–Ni(s)": [2.05], "O7–Ni(s)": [1.95]}, "own_bonds_Å": {"C1–N2": 1.29, "N2–C3": 1.44, "C3–C4": 1.43, "C4–H5": 1.09, "C4–H6": 1.09, "C3–O7": 1.29}, "bader_charge_e": -0.93, "bader_charges_e": {"C1": 0.24, "N2": -1.1, "C3": 1.01, "C4": -0.13, "H5": 0.05, "H6": 0.06, "O7": -1.08}, "work_function_eV": {"clean": 5.33, "with_it": 5.28}, "d_band_centre_of_the_bonded_atoms_when_clean_eV": -1.46, "moment_of_the_cell_μB": {"clean": 41.45, "with_it": 40.2}, "largest_move_of_a_slab_atom_Å": 0.16, "wavenumbers_cm-1": "86 159 173 270 320 338 420 452 470 551 629 723 773 888 974 1124 1310 1395 1413 3020 3104", "poses_and_their_eV_above_it_on_the_structures_mesh": [["C to 3 Ni; N to 1 Ni; C to 1 Ni (×2); O to 1 Ni", 0.0], ["C to 3 Ni; N to 1 Ni; C to 1 Ni; O to 1 Ni", 0.02], ["C to 3 Ni; N to 1 Ni; C to 1 Ni; O to 1 Ni", 0.05], ["C to 3 Ni; N to 1 Ni; C to 1 Ni (×2); O to 2 Ni", 0.14]], "structure_Å": "C1 0.00 0.00 1.24; N2 -0.83 -0.65 1.99; C3 -0.86 -2.08 2.04; C4 0.36 -2.82 2.14; H5 1.25 -2.28 2.48; H6 0.26 -3.84 2.52; O7 -2.02 -2.64 2.02; Ni(s) -1.35 -0.55 -0.05; Ni(s) 1.28 -0.57 0.02; Ni(s) 0.01 1.54 0.16; Ni(s) 0.06 -2.75 0.12; Ni(s) -2.52 -2.75 0.14"}, "run_times": ["a search for a fragment's poses with the learned potential PET-MAD (71 atoms): 476 s on 16 vCPUs (AMD EPYC).", "relaxations with a learned potential, and not DFT (71 atoms): 15 s on one shared H100.", "rev-vdW-DF2 relaxation of a slab, 6 runs (64 to 71 atoms): 78 to 369 s each on 16 vCPUs (AMD EPYC, Intel Xeon).", "rev-vdW-DF2 single point on a slab, with a search for lower electronic states, 3 runs (64 to 71 atoms): 145 to 340 s each on 16 vCPUs (AMD EPYC, Intel Xeon).", "r²SCAN+rVV10 single point on a slab, with a search for lower electronic states, 2 runs (64 to 71 atoms): 550 to 619 s each on 16 vCPUs (AMD EPYC, Intel Xeon).", "optB88-vdW single point on a slab, with a search for lower electronic states, 2 runs (64 to 71 atoms): 158 to 341 s each on 16 vCPUs (AMD EPYC, Intel Xeon).", "RPBE single point on a slab, with a search for lower electronic states, 2 runs (64 to 71 atoms): 316 to 697 s each on 16 vCPUs (Intel Xeon).", "rev-vdW-DF2 force constants of an adsorbate by finite differences in the DFT code, 2 runs (71 atoms): 893 to 1,903 s each on 16 vCPUs (Intel Xeon)."]}